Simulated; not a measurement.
{"formula": "Tl4GeS4", "space_group": "Cc", "property": "band gap under pressure", "method": {"name": "r²SCAN+rVV10, from cells of slightly less and more volume with the shape and atoms relaxed, at 0 K", "program": "dft", "known_error": "In our tests of r²SCAN on nine mostly stiff crystals without moments, the gap's dE/d ln V was on average 1.0 eV from the measured one and its dE/dP 7 meV per GPa, though a soft crystal's error per GPa can be many times that."}, "notes": ["The slopes leave out spin–orbit coupling, which can change them.", "The remaining notes are on the crystal's structure and ground state.", "The gap in r²SCAN+rVV10 is typically 20 to 30% too narrow, by our tests.", "With spin–orbit coupling a gap in r²SCAN+rVV10 is usually too narrow, so it needn't be nearer the real one than the gap without."], "structure": {"cell": {"a": 12.585, "b": 11.177, "c": 7.548, "beta": 112.21}, "sites": [["Tl", "4a", 0, 0.007, 0], ["Tl", "4a", 0.0919, 0.2939, 0.9849], ["Tl", "4a", 0.1627, 0.3714, 0.5048], ["Tl", "4a", 0.2978, 0.1136, 0.4102], ["Ge", "4a", 0.3719, 0.2121, 0.9559], ["S", "4a", 0.2009, 0.1444, 0.7662], ["S", "4a", 0.3459, 0.3602, 0.1311], ["S", "4a", 0.4582, 0.2812, 0.7704], ["S", "4a", 0.4701, 0.0606, 0.1367]], "relaxed_in": "r²SCAN+rVV10", "starting_structure": "a measured one from the Crystallography Open Database"}, "values": {"gap_slope_with_pressure_meV_per_GPa": -100, "gap_slope_with_log_volume_eV": 2.31, "least_direct_gap_slope_with_log_volume_eV": 2.63, "hydrostatic_bulk_modulus_GPa": 23.1}, "ground_state": {"method": "r²SCAN+rVV10", "program": "dft", "energy_above_hull_meV_per_atom": 0, "band_gap_eV": 1.93, "band_gap_with_spin_orbit_eV": 1.73, "magnetic_order": "none"}, "notes_on_the_results": {"notes": ["With 2% less and more volume (steps of 0.02 in ln V), and the shape and atoms relaxed, the pressure changes by +0.49 and −0.43 GPa, which is a bulk modulus of 23.1 GPa. Each 1% of volume changes a by 0.38%, b by 0.38% and c by 0.33%, and the angles too.", "The r²SCAN+rVV10 gap changes by −49 meV when squeezed and by +44 meV when stretched, so dE/d ln V is 2.31 eV and dE/dP is −100.1 meV per GPa.", "The least direct gap changes by −52 meV when squeezed and by +53 meV when stretched, so its dE/d ln V is 2.63 eV and its dE/dP is −113.6 meV per GPa."]}, "run_times": {"this_property": ["r²SCAN+rVV10 relaxation in a fixed cell, 9 runs (18 atoms, 80 k-points): from 29 s (3 steps) to 55 s (6 steps) on 16 vCPUs (AMD EPYC), summing to 6.2 min.", "r²SCAN+rVV10 single point with band energies, 3 runs (18 atoms, 24 k-points, bands at 42 k-points): 16 to 26 s each on 16 vCPUs (AMD EPYC), summing to 60 s.", "Together these used 1.9 vCPU-hours."]}}